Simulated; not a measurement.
{"formula": "CoNi2Cu", "space_group": "Pmmm", "property": "optical response and colour of a metal", "method": {"name": "r²SCAN", "program": "dft", "known_error": "In our tests on 21 metals, its reflectance near 633 nm missed the measured one by 4 percentage points in the median, but by 19 to 28 in copper, TiN and AuAl₂, and in an earlier test by 38 in VN."}, "notes": ["The spectrum is that of independent particles, without local fields or spin–orbit coupling. The free electrons' damping isn't calculated, but taken as 0.1 eV. The transitions between bands are smeared by 0.1 eV, and their lifetimes, which would smooth peaks and dips, are left out.", "A reflectance is a flat surface's at normal incidence, and the colour is that of its mirror reflection in daylight. They and ε are means over polarisations. The film is free-standing and has that mean ε, and the sunlight is AM1.5G. The sphere is far smaller than the wavelength, and a value for a range is a mean over photon energy.", "r²SCAN puts the filled d bands of Cu too high, so any transitions from them begin too low, in a true metal by some tenths of an eV. These are the figures of the magnetic order that is given, and can change much with that order. The plasma energy and colour can be far off if the moments are false.", "The lowest plasmon is taken as the first energy at which ε₁ rises through zero with an ε₂ under 2, or under 5 if that zero is sharp. The strongest peak of energy loss can lie far higher. Over 8 eV ε₁ often grazes zero, so the plasmon can be many eV wide, and another zero could have counted. Its energy hasn't been tested against measurement.", "The remaining notes are on the crystal's structure and ground state.", "r²SCAN puts the magnetic metals Cr, Fe and Co too low in energy beside many of their compounds, so one that has been made can seem unstable, most of all where that element is among its competing phases.", "r²SCAN can give a metal moments that are too large, or that the real one lacks, and can choose the wrong order."], "caution": "The crystal's structure or ground state is in some doubt; see the notes after the results.", "values": {"unscreened_plasma_energy_of_free_electrons_eV": 6.71, "least_unscreened_plasma_energy_over_polarisations_eV": 6.44, "polarisation_of_plasmon_and_onset": "none, as they are those of the mean ε", "lowest_plasmon_eV": 11.37, "interband_onset_eV": null, "reflectance_percent": {"450 nm": 65, "550 nm": 67, "633 nm": 71, "650 nm": 71}, "permittivity_at_633_nm": {"ε1": -15, "ε2": 20}, "interband_ε2": {"0.5 eV": 53, "0.75 eV": 49, "1 eV": 42, "1.25 eV": 38, "1.5 eV": 31, "2 eV": 19, "3 eV": 11, "5 eV": 4.3}, "plasmonic_quality_−ε1/ε2_at_633_nm": 0.75, "colour_CIELAB": {"L*": 85, "a*": 3, "b*": 3, "C*": 4}, "sunlight_absorbed_by_an_opaque_piece_percent": 28, "daylight_through_a_10_nm_film_percent": 23, "width_of_hyperbolic_range_eV": 0.0, "absorption_of_a_small_sphere_in_water_um2_per_um3": {"400 to 700 nm": 15, "700 to 1350 nm": 3.2}, "mean_interband_ε2_from_800_to_2500_nm": 42}, "structure": {"cell": {"a": 2.482, "b": 3.48, "c": 5.001}, "sites": [["Co", "1a", 0, 0, 0], ["Ni", "2t", 0.5, 0.5, 0.2449], ["Cu", "1c", 0, 0, 0.5]], "relaxed_in": "r²SCAN", "starting_structure": "a calculated one from the Alexandria database"}, "ground_state": {"method": "r²SCAN", "program": "dft", "energy_above_hull_meV_per_atom": 55, "magnetic_order": "ferromagnetic"}, "notes_on_the_results": {"notes": ["The free electrons' plasma energy is 6.71 eV (7.0 along a, 6.7 along b and 6.4 along c). The mean ε₁ first rises through zero at 10.45 eV, but with an ε₂ of 2.1 that is too damped to count as a plasmon. With such a loss a zero counts only if its width is under a fifth of its energy, and this one's width is 7.51 eV. The lowest zero that is sharp, or has little loss, is the plasmon at 11.37 eV.", "Up to 8 eV, the mean ε₂ of the transitions between bands has a local peak of 6.4 at 6.3 eV. It is already over 1 at 0.3 eV, the lowest energy that is looked at, so no onset is given. A clear window, in which it stays under 1 just above the plasmon, is looked for only where the plasmon lies under 5 eV.", "At 633 nm, depending on the polarisation, it reflects 67% along a, 73% along b and 72% along c, a contrast of 6 points.", "Between 0.5 and 5 eV, a small sphere of it in water absorbs with its most prominent peak at 4.83 eV, where its cross-section for each volume is 109 μm² per μm³ and ε is −2.4 + 4.2i. The sphere's plasmon needs ε₁ near −3.5 and a small ε₂.", "From 5.89 eV to 6.05 eV, ε₁ is negative for one polarisation and positive for another. But to count as hyperbolic it has to be larger in size than ε₂ in both, and no such range is 0.05 eV wide. Within that stretch it comes nearest at 5.96 eV, where ε is −0.44 + 5.4i along a, −0.23 + 5.5i along b and 0.11 + 5.4i along c.", "The remaining notes are on the crystal's structure and ground state.", "Another structure of this formula, one from Alexandria in space group R-3m, lies 17 meV per atom below the crystal."]}, "run_times": {"this_property": ["r²SCAN single point with independent-particle optics (4 atoms, 4,788 k-points, 2,394-point k-mesh for the optics, 71 bands, k·p interpolation between the k-points, spin-polarised): 82 s on 16 vCPUs (Intel Xeon)."]}}